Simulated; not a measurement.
{"formula": "MgZn2Br6·6H2O", "space_group": "Immm", "property": "spin–orbit splittings at the band edges", "method": {"name": "r²SCAN with spin–orbit coupling", "program": "dft", "known_error": "In our tests on 11 semiconductors with no atom heavier than tellurium, r²SCAN's split-off energies were typically 5% under the measured ones (in Carrier and Wei, arXiv:cond-mat/0403409), while its gaps are usually too narrow, and its spin splittings have had only one test against measurement (Sakano et al., arXiv:1205.3005)."}, "notes": ["The bands, and so the gap, were made self-consistent with spin–orbit coupling, with no atom moved.", "The crystal has an inversion, which with time reversal keeps every level twofold, so no band's spins are split.", "The remaining notes are on the crystal's structure and ground state.", "In a crystal of molecules, the gap in r²SCAN+rVV10 was typically 35 to 45% narrower than by G₀W₀ in our tests."], "values": {"r²SCAN_gap_without_the_coupling_eV": 4.37, "r²SCAN_gap_with_the_coupling_eV": 4.25, "valence_top_at": "Γ", "conduction_bottom_at": "Γ", "valence_spin_splitting_meV": 0, "valence_spin_splitting_coefficient_α_eV_Å": 0, "conduction_spin_splitting_meV": 0, "conduction_spin_splitting_coefficient_α_eV_Å": 0}, "structure": {"cell": {"a": 7.613, "b": 10.109, "c": 10.613}, "sites": [["Mg", "2a", 0, 0, 0], ["Zn", "4j", 0.5, 0, 0.3488], ["O", "4i", 0, 0, 0.193], ["O", "8n", 0.1878, 0.1465, 0], ["H", "8l", 0, 0.0784, 0.2457], ["H", "16o", 0.2632, 0.1615, 0.0725], ["Br", "4f", 0.2449, 0.5, 0], ["Br", "8l", 0, 0.3098, 0.2845]], "relaxed_in": "r²SCAN+rVV10", "starting_structure": "a calculated one from the Materials Project"}, "ground_state": {"method": "r²SCAN+rVV10", "program": "dft", "energy_above_hull_meV_per_atom": 0, "magnetic_order": "none"}, "notes_on_the_results": {"notes": ["Without the coupling, the valence edge at Γ has three levels within 103 meV. With it, the second pair of levels there lies 149 meV lower than the first, and the third 193 meV lower. The closest fit to one threefold level has a split-off energy of 151 meV, with the reverse of the coupling's sign in p orbitals. That doesn't count as a value, since without the coupling another level lies only 164 meV beyond them, and may be among those pairs.", "Without the coupling, the conduction edge isn't a threefold level that lies clear of the other bands, so it gets no split-off energy."]}, "run_times": {"this_property": ["r²SCAN single point (27 atoms, 3×3×3 k-mesh): 9 s on 4 vCPUs (AMD EPYC).", "r²SCAN single point (27 atoms, 96 k-points): 6 s on 16 vCPUs (AMD EPYC).", "r²SCAN single point with band energies (27 atoms, 3×3×3 k-mesh, bands at 45 k-points): 7 s on 16 vCPUs (AMD EPYC).", "r²SCAN single point with band energies (27 atoms, 3×3×3 k-mesh, bands at 5 k-points): 10 s on 4 vCPUs (AMD EPYC).", "r²SCAN+SOC single point with band energies (27 atoms, 3×3×3 k-mesh, with a search for the band edges over many further k-points): 11 s on 16 vCPUs (AMD EPYC).", "Together these used 7.7 vCPU-minutes."]}}